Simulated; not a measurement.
{"formula": "Cu5SnGe", "space_group": "P4/mmm", "property": "plasma frequency and Fermi velocity", "method": {"name": "r²SCAN", "program": "The DFT code and BoltzTraP2 26.3.1", "known_error": "In our tests on 28 metals, its plasma frequencies missed the measured ones by 13% in the median and were mostly too high, most of all in the magnets Fe and FeSn, at 1.7 and 2.6 times the measured."}, "notes": ["BoltzTraP2 interpolated the bands from 196 irreducible k-points. The sums over the Fermi surface are at 300 K, without spin–orbit coupling. The plasma frequency is Drude's, unscreened. All electrons are taken to have one mean free path λ, which isn't calculated. Correlations that make electrons heavier are left out.", "The remaining notes are on the crystal's structure and ground state.", "r²SCAN puts grey tin, the reference for Sn, about 0.1 eV per atom too far below white tin, the metal (against the real difference in Mehl et al., arXiv:2010.07168). So a metal's formation energy can be about 0.1 eV too high for each Sn atom, as our fit to measured intermetallics also finds, with a wide scatter. That changes its energy above the hull only where elemental Sn is a competing phase."], "values": {"plasma_frequency_eV": 7.53, "rms_fermi_velocity_1e5_m_per_s": 10.6, "resistivity_times_mean_free_path_1e-16_ohm_m2": 9.45, "lowest_plasma_frequency_eV": 6.38, "highest_plasma_frequency_eV": 8.05, "resistivity_times_mean_free_path_along_best_axis_1e-16_ohm_m2": 8.32, "resistivity_times_mean_free_path_along_worst_axis_1e-16_ohm_m2": 13.0}, "structure": {"cell": {"a": 4.029, "c": 6.191}, "sites": [["Cu", "1a", 0, 0, 0], ["Cu", "4i", 0, 0.5, 0.2835], ["Sn", "1c", 0.5, 0.5, 0], ["Ge", "1b", 0, 0, 0.5]], "relaxed_in": "r²SCAN", "starting_structure": "a calculated one from the Alexandria database"}, "ground_state": {"method": "r²SCAN", "program": "dft", "energy_above_hull_meV_per_atom": 81, "magnetic_order": "none"}, "notes_on_the_results": {"notes": ["The plasma frequency is 8.05 eV in the ab plane and 6.38 along c, with a root mean square of 7.53. On their own k-mesh, these sums have 0.28 states per eV and atom at the Fermi level.", "The resistivity times λ is 8.32 × 10⁻¹⁶ Ω m² in the ab plane and 13.0 along c, with a harmonic mean of 9.45."]}, "run_times": {"this_property": ["r²SCAN single point with band energies, 2 runs (7 atoms, 490 k-points): 12 s (bands at 84 k-points) and 15 s (bands at 196 k-points) on 4 vCPUs (AMD EPYC).", "r²SCAN single point with band energies (7 atoms, 490 k-points, bands at 320 k-points): 15 s on 16 vCPUs (Intel Xeon).", "BoltzTraP2, band interpolation and Boltzmann transport, 2 runs (7 atoms): 11 s (4 bands, 84 irreducible k-points) and 14 s (5 bands, 196 irreducible k-points) on 4 vCPUs (AMD EPYC).", "Together these used 7.5 vCPU-minutes."]}}